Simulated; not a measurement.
{"formula": "SrPdAg", "space_group": "Cmcm", "property": "orbital make-up of the electronic states", "method": {"name": "r²SCAN, with Löwdin's projections of the states", "program": "our DFT code", "known_error": "In our tests on 61 crystals, our DFT code and VASP agreed within 0.05 eV on a centre and 1 point on a share nine times in ten, but another choice of orbitals often changes a share by 10 to 60% of itself, and typically moves a centre by 0.1 eV, or by 0.3 for an early metal's d and 0.7 for a metal's p."}, "notes": ["Our DFT code projects the states on free atoms' orbitals, made orthogonal by Löwdin's method, and our own script averages over energy, so counts and shares are approximate.", "A shell's centre is the mean energy of the middle 80% of its filled states, over all its element's atoms, and its marks are the means around their 10% and 90% points. Its count includes its share of the bonds, so a formally empty shell has one too.", "Energies are from the Fermi level, and states are counted down to −12 eV. A shell may have gaps between its marks, so its centre is a mean and needn't be a level. Weight in a distant band can pull a mark far out, and the centre too.", "Densities of states are of both spins, and are converged to about 5%, except beside narrow peaks and in dips. Those at the Fermi level are averaged over about 0.1 eV, so beside a steep edge they take in its tail.", "The empty d shell of Sr is projected on for the shares, and not for the counts.", "The d shell of Sr is wide enough to take in part of the neighbours' states, so its weight at the Fermi level can be too high."], "caution": "Some of these results are doubtful; see the notes after them.", "values": {"filled_shells": {"Pd 4d": {"electrons_per_atom": 9.7, "centre_eV": -2.52, "lower_mark_eV": -3.9, "upper_mark_eV": -1.9}, "Ag 4d": {"electrons_per_atom": 9.9, "centre_eV": -4.87, "lower_mark_eV": -5.5, "upper_mark_eV": -3.5}}, "states_at_the_fermi_level_per_eV_per_atom": 0.32, "mean_states_per_eV_per_atom_in_ranges_from_the_fermi_level": {"−1.5 to 0 eV": 0.32, "−0.3 to 0 eV": 0.34, "0 to 0.3 eV": 0.34, "0 to 1.5 eV": 0.48}, "shares_at_the_fermi_level_percent": {"Sr 4d": 38, "Pd 4d": 12, "Ag 4d": 5, "the rest": 45}, "states_at_the_fermi_level_per_eV_per_atom_of_its_element": {"Sr 4d": 0.37, "Pd 4d": 0.11, "Ag 4d": 0.047}}, "structure": {"cell": {"a": 4.52, "b": 10.632, "c": 5.79}, "sites": [["Sr", "4c", 0, 0.3001, 0.25], ["Pd", "4c", 0, 0.5826, 0.25], ["Ag", "4a", 0, 0, 0]], "relaxed_in": "r²SCAN", "starting_structure": "a calculated one from the Alexandria database"}, "ground_state": {"method": "r²SCAN", "program": "our DFT code", "energy_above_hull_meV_per_atom": 36, "magnetic_order": "none"}, "notes_on_the_results": {"notes": ["Within 1.5 eV of the Fermi level the density of states, per eV and atom and averaged over about 0.1 eV, is highest (0.63) at +1.20 eV. Within 1.5 eV of the Fermi level it is lowest (0.20) at −1.05 eV.", "The rest of the states lies in shells that aren't named, such as most elements' outer s, or in no orbital, as between the atoms. At the Fermi level it is so large that the named shells are a poor description. Most metals' empty p shells aren't projected on, so their neighbours' counts and shares take in part of that weight."]}, "run_times": {"this_property": ["Our DFT code, r²SCAN single point with density of states, 2 runs (6 atoms, 486 k-points, 3,072-point k-mesh for the density of states): 22 to 27 s each on 16 vCPUs (AMD EPYC).", "Of these, the runs added for the analysis of the shells (methods run: r²SCAN) used 5.9 vCPU-minutes.", "Of these, the runs added for the analysis of the Fermi level (methods run: r²SCAN) used 7.2 vCPU-minutes.", "A calculation may also rest on runs that weren't added for it."]}}